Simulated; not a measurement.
{"formula": "MgMn4Si8O22", "space_group": "P1", "property": "magnetic ground state among collinear orders", "method": {"name": "r²SCAN+U (U = 1.7 eV on Mn)", "program": "dft", "known_error": "On oxides and halides with a U in our tests, it told rightly whether a magnet has a net moment or is an antiferromagnet in 158 of 184, missed measured ordered moments by 0.3 μB on average, and gave an order to 10 of 11 that really have none. Its competing phases and elements may have used any of our builds. Put on one zero, their energies agreed within 0.13 meV per atom in nine of ten, but about one magnetic run in fifty ended in another state."}, "notes": ["The moments are spins alone, and a site's is that within a sphere whose radius is about 0.4 of its atom's shortest bond.", "A label such as Mn1 counts that element's sites, in the structure's order.", "In our tests on oxides, the gap in r²SCAN with a U missed measured ones by 0.5 eV on average, and was about as often too wide as too narrow."], "caution": "Some of these results are doubtful; see the notes after them.", "values": {"magnetic_order": "antiferromagnetic", "kind_of_order_is_decided_in_this_method": true, "net_moment_μB_per_formula_unit": 0.0, "site_moments_μB": {"Mn1": [4.08, -4.08], "Mn2": [3.27, -3.27], "Mn3": [4.05, -4.05], "Mn4": [3.34, -3.34], "O5": [0.04, -0.04], "O15": [0.04, -0.04]}, "list_of_orders": [{"order": "the ground state's order (spins opposed in none of the Mn3–Mn4 pairs at 3.22 Å, all of the Mn1–Mn3 pairs at 3.27 Å, all of the Mn2–Mn4 pairs at 3.62 Å and none of the Mn1–Mn4 pairs at 5.16 Å)", "energy_meV_per_magnetic_atom": -1.7}, {"order": "spins opposed in none of the Mn3–Mn4 pairs at 3.22 Å, all of the Mn1–Mn3 pairs at 3.27 Å, all of the Mn2–Mn4 pairs at 3.62 Å and all of the Mn1–Mn4 pairs at 5.16 Å", "energy_meV_per_magnetic_atom": -1.5}, {"order": "spins opposed in none of the Mn3–Mn4 pairs at 3.22 Å, none of the Mn1–Mn3 pairs at 3.27 Å, all of the Mn2–Mn4 pairs at 3.62 Å and all of the Mn1–Mn4 pairs at 5.16 Å", "energy_meV_per_magnetic_atom": -0.8}, {"order": "parallel spins", "energy_meV_per_magnetic_atom": 0}, {"order": "spins opposed in all of the Mn3–Mn4 pairs at 3.22 Å, all of the Mn1–Mn3 pairs at 3.27 Å, none of the Mn2–Mn4 pairs at 3.62 Å and all of the Mn1–Mn4 pairs at 5.16 Å", "energy_meV_per_magnetic_atom": 14.6}]}, "structure": {"cell": {"a": 7.047, "b": 7.551, "c": 8.58, "alpha": 98.99, "beta": 103.59, "gamma": 107.59}, "sites": [["Mg", "1a", -0.0048, -0.0007, -0.0007], ["Mn", "1a", 0.2573, 0.167, 0.793], ["Mn", "1a", 0.4735, 0.4316, 0.5692], ["Mn", "1a", 0.7245, 0.1813, 0.7913], ["Mn", "1a", 0.9618, 0.4318, 0.5768], ["Si", "1a", 0.0876, 0.6024, 0.9682], ["Si", "1a", 0.1288, 0.0165, 0.4101], ["Si", "1a", 0.366, 0.4231, 0.161], ["Si", "1a", 0.3732, 0.787, 0.7969], ["Si", "1a", 0.556, 0.0219, 0.3974], ["Si", "1a", 0.6512, 0.591, 0.9632], ["Si", "1a", 0.8205, 0.8229, 0.5787], ["Si", "1a", 0.835, 0.1827, 0.2156], ["O", "1a", 0.2233, 0.5576, 0.124], ["O", "1a", 0.2212, 0.7894, 0.9165], ["O", "1a", 0.2212, 0.2148, 0.554], ["O", "1a", 0.257, 0.2157, 0.0308], ["O", "1a", 0.2597, 0.5967, 0.6449], ["O", "1a", 0.3069, 0.958, 0.3544], ["O", "1a", 0.4038, 0.3995, 0.3452], ["O", "1a", 0.4273, 0.9888, 0.7493], ["O", "1a", 0.5505, 0.4069, 0.8042], ["O", "1a", 0.5827, 0.5351, 0.1197], ["O", "1a", 0.589, 0.7679, 0.9081], ["O", "1a", 0.6127, 0.0499, 0.2297], ["O", "1a", 0.6189, 0.8522, 0.4647], ["O", "1a", 0.6853, 0.2201, 0.5437], ["O", "1a", 0.754, 0.6084, 0.6066], ["O", "1a", 0.8321, 0.1887, 0.0309], ["O", "1a", 0.9074, 0.6808, 0.0131], ["O", "1a", 0.9218, 0.9859, 0.7533], ["O", "1a", 0.9323, 0.3803, 0.3535], ["O", "1a", 0.9821, 0.0429, 0.2439], ["O", "1a", 0.9929, 0.422, 0.8078], ["O", "1a", 0.9953, 0.8504, 0.4804]], "relaxed_in": "r²SCAN+U (U = 1.7 eV on Mn)", "starting_structure": "a calculated one from the Materials Project"}, "ground_state": {"method": "r²SCAN+U", "program": "dft", "energy_above_hull_meV_per_atom": 56}, "notes_on_the_results": {"notes": ["By their coarse meshes of k-points, the list's energies can be several meV off.", "Spins are parallel out to 3.22 Å, and opposed in all of the Mn1–Mn3 pairs at 3.27 Å and in none of the Mn1–Mn2 pairs at 3.28 Å. The spins form alternating (2 −1 0) layers, 3.4 Å apart.", "This is the lowest state found from 37 collinear starts. The list's distances and energies, per Mn, are from rougher runs with fewer k-points, on the structure relaxed from parallel spins. With the full k-points, and relaxed only where that promised a gain, this state lies 1.7 meV per Mn below parallel spins. Relaxing this order promised next to no gain, so its structure is the one to which the parallel start relaxed. The list leaves out further states, from −0.8 up.", "The electrons with a U may settle in several states, and this is the lowest that a search found in this cell."]}}